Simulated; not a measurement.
{"formula": "ZnAlON", "space_group": "Pca2_1", "property": "Seebeck coefficient against doping and temperature", "of": {"carriers": "electrons"}, "method": {"name": "Boltzmann equation at a constant relaxation time, on HSE06's bands with spin–orbit coupling, as our own script fitted them to its levels and r²SCAN's", "program": "The DFT code and BoltzTraP2 26.3.1", "known_error": "In our only tests with gaps over 1 eV in r²SCAN, on three oxides and TiCoSb, whose gaps reach 2.2 eV, it fell short of all 14 measured coefficients, typically by a third."}, "notes": ["BoltzTraP2 interpolated the bands from 194 k-points that symmetry leaves distinct, and misses further points near the edges by about 1 meV.", "Each mass is that of one parabolic band with as many electrons and the same conductivity or Seebeck coefficient.", "The values without an axis are for grains of all orientations side by side.", "While one sign of carrier conducts, the coefficient depends on how the relaxation time changes with energy, and not on its length. The second set of values has scattering in proportion to the density of states, which in doped crystals missed measurements by more, nearly always falling short, and sometimes had the wrong sign.", "The highest power factor is sought among the dopings of 10¹⁷ to 10²¹ per cm³ that give the coefficient the carriers' own sign, and leave the Fermi level within 0.5 eV of the gap.", "Doping only moves the Fermi level in the static crystal's bands, which is crude at 10²¹ per cm³. Phonon drag and polarons are left out, and whether the crystal can be so doped or so heated isn't calculated.", "The remaining notes are on the crystal's structure and ground state.", "The gap in r²SCAN is typically 20 to 30% too narrow, by our tests."], "caution": "Some of these results are doubtful; see the notes after them.", "structure": {"cell": {"a": 5.38, "b": 7.073, "c": 5.049}, "sites": [["Zn", "4a", 0.1588, 0.0651, 0], ["Al", "4a", 0.0774, 0.6168, 0.1065], ["O", "4a", 0.1296, 0.5533, 0.7621], ["N", "4a", 0.0265, 0.1465, 0.6612]], "relaxed_in": "r²SCAN", "starting_structure": "a calculated one from the Open Quantum Materials Database"}, "values": {"net_doping_per_cm3": [1e+18, 1e+19, 1e+20, 1e+21], "seebeck_coefficient_microvolt_per_K": {"300 K": [-336, -154, -42, null], "600 K": [-426, -234, -82, null], "900 K": [-480, -285, -116, null]}, "seebeck_coefficient_with_scattering_by_density_of_states_microvolt_per_K": {"300 K": [-288, -115, -24, null], "600 K": [-376, -187, -49, null], "900 K": [-428, -234, -75, null]}, "seebeck_coefficient_by_axis_microvolt_per_K": {"a": {"300 K": [-335, -153, -42, null], "600 K": [-426, -234, -82, null], "900 K": [-480, -285, -116, null]}, "b": {"300 K": [-336, -154, -42, null], "600 K": [-426, -234, -82, null], "900 K": [-480, -286, -116, null]}, "c": {"300 K": [-336, -154, -42, null], "600 K": [-426, -234, -82, null], "900 K": [-480, -285, -117, null]}}, "conductivity_over_relaxation_time_1e18_per_ohm_m_s": {"300 K": [0.095, 0.93, 8.4, null], "600 K": [0.091, 0.9, 8.3, null], "900 K": [0.088, 0.87, 8.1, null]}, "conductivity_over_relaxation_time_by_axis_1e18_per_ohm_m_s": {"a": {"300 K": [0.1, 0.99, 9.0, null], "600 K": [0.097, 0.96, 8.8, null], "900 K": [0.093, 0.92, 8.6, null]}, "b": {"300 K": [0.081, 0.8, 7.2, null], "600 K": [0.078, 0.77, 7.1, null], "900 K": [0.075, 0.74, 7.0, null]}, "c": {"300 K": [0.1, 1.0, 9.1, null], "600 K": [0.098, 0.97, 9.0, null], "900 K": [0.095, 0.94, 8.8, null]}}, "fermi_level_above_the_conduction_band_bottom_eV": {"300 K": [-0.03, 0.04, 0.25, null], "600 K": [-0.12, 0.01, 0.24, null], "900 K": [-0.24, -0.05, 0.22, null]}, "conductivity_mass_in_electron_masses": {"300 K": [0.3, 0.3, 0.33, null], "600 K": [0.31, 0.31, 0.34, null], "900 K": [0.32, 0.32, 0.35, null]}, "seebeck_mass_in_electron_masses": {"300 K": [0.29, 0.29, 0.31, null], "600 K": [0.3, 0.3, 0.31, null], "900 K": [0.3, 0.3, 0.31, null]}, "highest_power_factor_over_relaxation_time_1e10_W_per_m_K2_s": {"300 K": 2.2, "600 K": 6.2, "900 K": 11}, "doping_at_that_power_factor_per_cm3": {"300 K": 1e+19, "600 K": 4e+19, "900 K": 7e+19}, "seebeck_coefficient_at_that_power_factor_microvolt_per_K": {"300 K": -130, "600 K": -131, "900 K": -135}, "gap_of_these_bands_eV": 2.71}, "ground_state": {"method": "r²SCAN", "program": "dft", "energy_above_hull_meV_per_atom": 65, "magnetic_order": "none"}, "notes_on_the_results": {"notes": ["The bands are r²SCAN's, corrected by a fit to HSE06's own levels at 41 k-points. Near the edges the fit misses a point that is left out of it by about 4 meV, on average.", "The bands have a gap of 2.71 eV, against a gap of 1.82 eV in r²SCAN with spin–orbit coupling.", "Within 0.3 eV of their bottom, the conduction bands have minima at Γ (one valley).", "A null Seebeck coefficient at one doping is where the Fermi level would lie over 0.5 eV beyond the gap, which wasn't calculated.", "The remaining notes are on the crystal's structure and ground state.", "The crystal lies 65 meV per atom above another structure of this formula, one from OQMD in space group Pmc2_1."]}, "run_times": {"this_property": ["r²SCAN+SOC single point with band energies, 5 runs (16 atoms, 54 k-points): from 14 s (bands at 47 k-points) to 52 s (bands at 107 k-points) on 16 vCPUs, summing to 2.2 min.", "Gaussian-process model of a hybrid's correction to the bands, 3 runs: 1 to 2 s each on 4 vCPUs (AMD EPYC), summing to 5 s.", "HSE06+SOC single point with band energies, 2 runs (16 atoms, 24 k-points, light settings): 3.0 min (bands at 13 k-points) and 3.2 min (bands at 18 k-points) on 16 vCPUs (Intel Xeon).", "BoltzTraP2, band interpolation and Boltzmann transport (16 atoms, 10 bands, 194 irreducible k-points): 6 s on 4 vCPUs (AMD EPYC).", "BoltzTraP2, band interpolation and search for valleys (16 atoms, 10 bands, 194 irreducible k-points): 3 s on 4 vCPUs (AMD EPYC).", "Together these used 2.3 vCPU-hours."]}}